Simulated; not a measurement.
{"formula": "GdAlO3", "space_group": "Pnma", "property": "core-level shift in X-ray photoemission", "of": {"line": "O 1s", "reference": "IrO₂, in space group 136"}, "method": {"name": "r²SCAN without spin–orbit coupling, with a core electron taken out of one atom in a supercell of 80 atoms, and the valence electrons relaxed (ΔSCF). Our own script subtracts the reference crystal's result", "program": "VASP 6.6.1, with our DFT code and pydefect 0.10.1 for a charged supercell's images", "known_error": "Our only tests on magnets were ten lines of Fe, Co, Ni, NiO, Co₃Sn₂S₂, CuBi₂O₄ and VN (to which r²SCAN gives moments), of which divalent Cu's lay 1.5 eV below the measured one, and the others from 0.7 below to 0.4 above, while in ionic oxides without moments most lines were about 1 eV too high."}, "notes": ["The spins were started in the crystal's antiferromagnetic order. The reference, IrO₂, is calculated with no moments allowed, so any shift includes what the moments themselves do.", "The hole leaves the supercell charged. The screening part includes a correction of +0.48 eV for its periodic images, with the electrons' permittivity of 4.5 to 4.7 that our DFT code gives in PBEsol.", "Counted from the valence band's top, as the known error's measurements of such crystals are too, a shift tells as much of that top as of the atom's charge. Counted from the Fermi level, as most spectra are, the line would lie higher by up to that top's real distance from the conduction band. The top is r²SCAN's, whose error differs between kinds of state, so a small shift between two crystals with unlike tops may be the functional's.", "The f states of Gd are treated as ordinary bands, without spin–orbit coupling or a correction for their correlation. If they lie at the valence band's top, the energy, which is counted from there, is less sure than usual.", "The sites of O are numbered as the structure lists them, and a value without a site is the mean over its atoms.", "A positive shift is a higher binding energy than the reference's. The initial-state part is from the level's depth in the ground state, and the screening part is positive where the hole is screened less well than in the reference. Satellites, vibrations and surfaces are left out.", "The level's depth is from the crystal's own cell, and the screening part from two runs of the supercell with the same settings, with the hole and without. There the hole's atom is a species of its own, and the others may have softer PAW files.", "The reference was calculated at its measured structure.", "The remaining notes are on the crystal's structure and ground state.", "The gap in r²SCAN is typically 20 to 30% too narrow, by our tests.", "r²SCAN can choose the wrong magnetic order, or give one to a crystal that really has none."], "values": {"binding_energy_from_the_valence_band_top_eV": 527.96, "binding_energy_shift_eV": -2.04, "initial_state_part_eV": -3.97, "screening_part_eV": 1.93, "binding_energy_from_the_valence_band_top_by_site_eV": {"O1": 527.96, "O2": 527.96}, "binding_energy_shift_by_site_eV": {"O1": -2.04, "O2": -2.04}, "initial_state_part_by_site_eV": {"O1": -3.98, "O2": -3.97}, "screening_part_by_site_eV": {"O1": 1.94, "O2": 1.93}, "counted_from": "the valence band's top", "reference_counted_from": "the Fermi level"}, "structure": {"cell": {"a": 5.307, "b": 7.444, "c": 5.247}, "sites": [["Gd", "4c", 0.0396, 0.25, 0.4911], ["Al", "4a", 0, 0, 0], ["O", "4c", 0.4849, 0.25, 0.5742], ["O", "8d", 0.2147, 0.5395, 0.7152]], "relaxed_in": "r²SCAN", "starting_structure": "a measured one from the Crystallography Open Database"}, "ground_state": {"method": "r²SCAN", "program": "our DFT code", "energy_above_hull_meV_per_atom": 0, "magnetic_order": "antiferromagnetic"}, "run_times": {"this_property": ["Our DFT code, PBEsol DFPT permittivity and Born charges with their ground state (20 atoms, 54 k-points, 96-point k-mesh for the field's response in a reduced basis, spin-polarised): 2.0 min on 16 vCPUs (AMD EPYC).", "pydefect, image-charge correction: 2 s on 4 vCPUs (AMD EPYC).", "Its runs, timed or not, include those on its reference."]}}